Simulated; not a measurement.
{"formula": "Ba2AgZn3Sb4", "space_group": "P-4m2", "property": "optical response and colour of a metal", "method": {"name": "r²SCAN+rVV10", "program": "dft", "known_error": "In our tests on 21 metals, its reflectance near 633 nm missed the measured one by 4 percentage points in the median, but by 19 to 28 in copper, TiN and AuAl₂, and in an earlier test by 38 in VN."}, "notes": ["The spectrum is that of independent particles, without local fields or spin–orbit coupling. The free electrons' damping isn't calculated, but taken as 0.1 eV. The transitions between bands are smeared by 0.1 eV, and their lifetimes, which would smooth peaks and dips, are left out.", "A reflectance is a flat surface's at normal incidence, and the colour is that of its mirror reflection in daylight. They and ε are means over polarisations. The film is free-standing and has that mean ε, and the sunlight is AM1.5G. The sphere is far smaller than the wavelength, and a value for a range is a mean over photon energy. The dip is the lowest clear local minimum from 390 to 750 nm, and its place is only rough.", "The lowest plasmon is taken as the first energy at which ε₁ rises through zero with an ε₂ under 2, or under 5 if that zero is sharp. The strongest peak of energy loss can lie far higher. Over 8 eV ε₁ often grazes zero, so the plasmon can be many eV wide, and another zero could have counted. Its energy hasn't been tested against measurement."], "values": {"unscreened_plasma_energy_of_free_electrons_eV": 4.7, "least_unscreened_plasma_energy_over_polarisations_eV": 0.7, "polarisation_of_plasmon_and_onset": "across c", "lowest_plasmon_eV": 11.71, "interband_onset_eV": null, "reflectance_percent": {"450 nm": 50, "550 nm": 45, "633 nm": 41, "650 nm": 41}, "permittivity_at_633_nm": {"ε1": 9.2, "ε2": 11}, "dip_in_reflectance": {"wavelength_nm": 720, "reflectance_percent": 39}, "interband_ε2": {"0.5 eV": 14, "0.75 eV": 9.5, "1 eV": 9.4, "1.25 eV": 9.4, "1.5 eV": 9.1, "2 eV": 11, "3 eV": 19, "5 eV": 6.5}, "colour_CIELAB": {"L*": 73, "a*": -2, "b*": -6, "C*": 6}, "sunlight_absorbed_by_an_opaque_piece_percent": 48, "daylight_through_a_10_nm_film_percent": 28, "width_of_hyperbolic_range_eV": 0.82, "absorption_of_a_small_sphere_in_water_um2_per_um3": {"400 to 700 nm": 12, "700 to 1350 nm": 7.7}, "mean_interband_ε2_from_800_to_2500_nm": 9.6}, "structure": {"cell": {"a": 5.023, "c": 10.391}, "sites": [["Ba", "2g", 0, 0.5, 0.2452], ["Ag", "1a", 0, 0, 0], ["Zn", "1b", 0.5, 0.5, 0], ["Zn", "2g", 0, 0.5, 0.6146], ["Sb", "1c", 0.5, 0.5, 0.5], ["Sb", "1d", 0, 0, 0.5], ["Sb", "2g", 0, 0.5, 0.8696]], "relaxed_in": "r²SCAN+rVV10", "starting_structure": "a calculated one from the Alexandria database"}, "ground_state": {"method": "r²SCAN+rVV10", "program": "dft", "energy_above_hull_meV_per_atom": 62, "magnetic_order": "none"}, "notes_on_the_results": {"notes": ["The free electrons' plasma energy is 4.70 eV (5.7 across c and 0.7 along c). The plasmon is given for light polarised across c, where the crystal conducts best. That polarisation's ε₁ first rises through zero at 1.66 eV, but with an ε₂ of 9.1 that is too damped to count as a plasmon. The lowest zero that is sharp, or has little loss, is the plasmon at 11.71 eV.", "Up to 8 eV, the mean ε₂ of the transitions between bands has a local peak of 19 at 2.8 eV. For light polarised across c, the ε₂ of the transitions between bands is already over 1 at 0.3 eV, the lowest energy that is looked at, so no onset is given. A clear window, in which it stays under 1 just above the plasmon, is looked for only where the plasmon lies under 5 eV.", "At 633 nm, depending on the polarisation, it reflects 40% across c and 44% along c, a contrast of 4 points.", "Between 0.5 and 5 eV, a small sphere of it in water absorbs with its most prominent peak at 1.61 eV, where its cross-section for each volume is 13 μm² per μm³ and ε is −1.6 + 9.3i for the polarisation that absorbs most. By 5 eV that cross-section has risen further, to 84. The sphere's plasmon needs ε₁ near −3.5 and a small ε₂.", "From 0.3 eV, the lowest energy that is looked at, to 1.12 eV the crystal is hyperbolic: ε₁ is negative for one polarisation and positive for another, and in both larger in size than ε₂. The loss matters least at 0.59 eV, where ε is −84 + 27i across c and 19 + 6.2i along c. Its upper end is set by the negative ε₁, and just beyond it ε is −13 + 13i across c."]}, "run_times": {"this_property": ["r²SCAN+rVV10 single point with independent-particle optics (10 atoms, 216 k-points, 152 bands, k·p interpolation between the k-points): 2.2 min on 4 vCPUs (AMD EPYC)."]}}